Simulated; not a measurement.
{"formula": "C30H24MnN4O8", "space_group": "P-1", "property": "effective masses", "method": {"name": "r²SCAN+rVV10 without spin–orbit coupling or phonons, as the bare bands' conductivity masses, averaged over each edge's carriers at 300 K", "program": "The DFT code and BoltzTraP2 26.3.1", "known_error": "We have no test on magnets or on bands as narrow as its electrons' and holes', whose masses depend strongly on the functional, and whose real carriers often hop as small polarons."}, "notes": ["A carrier's mass is the harmonic mean over directions.", "The distance to the next band is the least at one k-point, among the states within 0.1 eV of the edge.", "A density-of-states mass is that of one band with both spins which would hold as many carriers.", "The moments are held in their order, which a real crystal may have lost at 300 K. Another order, even of nearly the same energy, can halve or double a heavy mass.", "Values are capped at 50 mₑ. A heavier mass is only rough, and the interpolation's noise can make it far too light.", "Coordinates of k are in the reciprocal axes of the conventional cell.", "The remaining notes are on the crystal's structure and ground state.", "Without a U, the gap in r²SCAN+rVV10 of a compound with moments on an open d shell can be several times too narrow.", "r²SCAN+rVV10 can choose the wrong magnetic order, or give one to a crystal that really has none."], "caution": "Some of these results are doubtful; see the notes after them.", "values": {"electron_mass_mₑ": 5.7, "electron_masses_by_direction_mₑ": {"at 5° from [011]": 2.1, "at 6° from [01−1]": 21, "normal to the bc plane": "over 50"}, "electron_density_of_states_mass_mₑ": 6.1, "effective_density_of_conduction_states_at_300_K_per_cm3": 3.8e+20, "conduction_bottom_at": "zone-boundary point k = (0.5, 0, −0.5)", "distance_to_the_next_conduction_band_of_its_spin_eV": 0.48, "distance_to_the_conduction_bottom_of_the_other_spin_eV": 0.04, "hole_mass_mₑ": 42, "hole_masses_by_direction_mₑ": {"along [011]": 16, "at 24° from [101]": "over 50", "at 14° from [11−1]": "over 50"}, "hole_density_of_states_mass_mₑ": 8.9, "effective_density_of_valence_states_at_300_K_per_cm3": 6.7e+20, "valence_top_at": "zone-boundary point k = (0.5, 0, −0.5)", "distance_to_the_next_valence_band_of_its_spin_eV": 0.28, "distance_to_the_valence_top_of_the_other_spin_eV": 1.74}, "structure": {"cell": {"a": 8.346, "b": 9.585, "c": 9.482, "alpha": 105.57, "beta": 103.68, "gamma": 109.32}, "sites": [["N", "2i", 0.0108, 0.816, 0.8056], ["N", "2i", 0.1848, 0.9235, 0.4687], ["H", "2i", 0.0654, 0.7341, 0.1712], ["H", "2i", 0.0669, 0.9209, 0.4016], ["H", "2i", 0.1683, 0.158, 0.3652], ["H", "2i", 0.1866, 0.1765, 0.8526], ["H", "2i", 0.1869, 0.3747, 0.5834], ["H", "2i", 0.1963, 0.5548, 0.7538], ["H", "2i", 0.192, 0.7727, 0.9575], ["H", "2i", 0.1742, 0.5304, 0.0667], ["H", "2i", 0.2851, 0.237, 0.0362], ["H", "2i", 0.412, 0.493, 0.2445], ["H", "2i", 0.4474, 0.085, 0.8487], ["H", "2i", 0.4602, 0.3438, 0.4723], ["Mn", "1a", 0, 0, 0], ["C", "2i", 0.0019, 0.5654, 0.5636], ["C", "2i", 0.0916, 0.2266, 0.3438], ["C", "2i", 0.101, 0.3495, 0.4663], ["C", "2i", 0.1093, 0.6113, 0.7198], ["C", "2i", 0.1094, 0.735, 0.8355], ["C", "2i", 0.1701, 0.7172, 0.248], ["C", "2i", 0.2322, 0.6051, 0.1906], ["C", "2i", 0.2491, 0.0207, 0.6229], ["C", "2i", 0.2453, 0.8121, 0.4082], ["C", "2i", 0.3671, 0.5835, 0.2907], ["C", "2i", 0.382, 0.7928, 0.511], ["C", "2i", 0.3935, 0.0066, 0.7263], ["C", "2i", 0.4055, 0.1272, 0.2118], ["C", "2i", 0.4395, 0.6755, 0.4488], ["C", "2i", 0.454, 0.8941, 0.6736], ["O", "2i", 0.167, 0.204, 0.9533], ["O", "2i", 0.1783, 0.1139, 0.6663], ["O", "2i", 0.2459, 0.0177, 0.1559], ["O", "2i", 0.4584, 0.2503, 0.1819]], "relaxed_in": "r²SCAN+rVV10", "starting_structure": "a measured one from the Crystallography Open Database"}, "ground_state": {"method": "r²SCAN+rVV10", "program": "dft", "energy_above_hull_meV_per_atom": 171, "magnetic_order": "ferromagnetic", "kind_of_order_is_decided_in_this_method": false}, "notes_on_the_results": {"notes": ["Electrons, whose edge lies at the zone-boundary point k = (0.5, 0, −0.5): 2.12 mₑ at 5° from [011], 21.1 at 6° from [01−1] and 89 normal to the bc plane, with a harmonic mean of 5.66. Their density-of-states mass, that of one band with both spins which would hold as many carriers as all their valleys do, is 6.09 mₑ. At the edge's own wavevector, the next band of its spin lies 0.61 eV higher. Among the states within 0.1 eV of the edge, that vertical distance falls to about 0.48 eV. The other spin's edge lies about 0.04 eV higher.", "Holes, whose edge lies at the zone-boundary point k = (0.5, 0, −0.5): 16.2 mₑ along [011], 120 at 24° from [101] and 840 at 14° from [11−1], with a harmonic mean of 42.2. Their density-of-states mass, that of one band with both spins which would hold as many carriers as all their valleys do, is 8.90 mₑ. At the edge's own wavevector, the next band of its spin lies 0.34 eV lower. Among the states within 0.1 eV of the edge, that vertical distance falls to about 0.28 eV. The other spin's edge lies about 1.74 eV lower.", "The gap of these bands, 0.94 eV, is well under HSE06's, 2.51, so their edges may be other states than the real ones, or have other shapes.", "The remaining notes are on the crystal's structure and ground state.", "Its volume ends 5% smaller than in the measured structure from which it began. The calculation leaves out thermal and zero-point expansion.", "The magnetic order is undecided, since the lowest states are too close to rank with confidence. The spins lie 8.3 Å or more apart and hardly couple, so they would be paramagnetic at all but the lowest temperatures."]}, "run_times": {"this_property": ["r²SCAN+rVV10 single point with band energies, 5 runs (67 atoms, 80 k-points, spin-polarised): from 72 s (bands at 7 k-points) to 3.0 min (bands at 320 k-points) on 16 vCPUs (AMD EPYC), summing to 12 min.", "BoltzTraP2, band interpolation and Boltzmann transport (67 atoms, 4 bands, 310 irreducible k-points): 4 s on 4 vCPUs (AMD EPYC).", "Together these used 3.1 vCPU-hours."]}}